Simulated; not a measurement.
{"formula": "DyNi2Ga3", "space_group": "P6/mmm", "property": "dilute substitutional solute", "of": {"solute": "Mn"}, "method": {"name": "r²SCAN supercell, relaxed in a fixed cell and corrected for its strain", "program": "our DFT code", "known_error": "In pure non-magnetic metals, plain r²SCAN missed 22 measured heats of solution by 0.13 eV on average and up to 0.5, 32 changes of volume by 0.6 Å³ and up to 3.8, with transition metals' the worst, and 18 bindings with a vacancy by 0.07 eV and up to 0.2, and all three heats at saturation were 0.3 to 0.7 eV too high; no compound was checked."}, "notes": ["One atom of Mn took the place of one of Ga or Dy or Ni in a supercell of 54 atoms that repeats every 9.8 Å, and the atoms were relaxed in the fixed cell. Each of five unlike sites was calculated.", "No site between the atoms was calculated. Each cell was relaxed again after the Mn had been pushed 0.3 Å off its place, so that no symmetry could hold it. That gained no more than 0.02 eV. A lower form may still have been missed. Zero-point motion and the entropy of vibrations are left out. The 4f electrons of Dy are held in the core, so their moments are left out, and their number can't change.", "An element's sites are numbered in the order in which the structure lists them.", "The remaining notes are on the crystal's structure and ground state.", "Dy is calculated as trivalent, with its 4f electrons held in the core, so their moment and levels are left out. Its PAW file is pslibrary's, regenerated with an added f projector that was set by agreement with VASP."], "values": {"replaces": "Ga", "site": ["Ga", "6k", 0.2925, 0, 0.5], "heat_of_solution_from_its_element_eV": -0.16, "chemical_potential_of_the_replaced_atom_for_that_heat_from_its_element_eV": -0.51, "heat_of_solution_at_saturation_eV": 0.3, "change_of_volume_Å3_per_solute_atom": 0.9, "solute_moment_μB": 3.6}, "structure": {"cell": {"a": 8.911, "c": 4.023}, "sites": [["Dy", "1a", 0, 0, 0], ["Dy", "2d", "1/3", "2/3", 0.5], ["Ni", "6l", 0.1827, 0.3654, 0], ["Ga", "3f", 0.5, 0, 0], ["Ga", "6k", 0.2925, 0, 0.5]], "relaxed_in": "r²SCAN", "starting_structure": "a calculated one from the Materials Project"}, "ground_state": {"method": "r²SCAN", "program": "our DFT code", "energy_above_hull_meV_per_atom": 7, "magnetic_order_without_4f_moments": "none"}, "notes_on_the_results": {"notes": ["Its heat of solution on Ga2 is −0.16 eV, counted from antiferromagnetic δ-Mn (space group Im-3m, lower in r²SCAN than its usual form), so dissolving it gives off heat. That is for the growth of the host that favours the solute most, with a chemical potential, counted from the element at 0 K, of −0.51 eV for Ga, in equilibrium with solid Ni₂Ga₃ from the Materials Project, solid Dy₂Ni₃Ga₅ from Alexandria and solid DyNi₃Ga₂ from the Materials Project. The heat would be −0.08 eV on Ga1, 0.00 eV on Dy1, 0.73 eV on Ni and 1.15 eV on Dy2, in the growth that favours each. At saturation the heat on Ga2 is 0.30 eV, with chemical potentials, counted from the elements at 0 K, of −0.46 eV for Mn and −0.51 eV for Ga, in equilibrium with solid Ni₂Ga₃ from the Materials Project, solid Dy₂Ni₃Ga₅ from Alexandria, solid DyNi₃Ga₂ from the Materials Project and solid Ni₂MnGa from the Materials Project. That heat depends on how stable solid Dy₂Ni₃Ga₅ really is, for which only a predicted structure was used. The higher the heat at saturation, the less dissolves.", "With the Mn on Ga2, relaxing moves the nearest atoms: 4 Ni by 0.04 Å outwards; 4 Ga by 0.04 Å inwards on average. The Mn ends 0.05 Å off the site, and as nearest neighbours has 4 Ni at 2.50 Å and 4 Ga at 2.57 to 2.68 Å. By the cell's stress and the host's bulk modulus, each atom of Mn would swell the crystal by 0.9 Å³, or 6% of a mean atom's volume. The Mn has a moment of 3.63 μB. A real solute's may fluctuate or be screened, which this calculation can't show, and its size and heat depend on it. The cell has a net moment of 4.17 μB, along the solute's. The host's largest moments, up to 0.19 μB, are on 4 Ni at 2.5 Å from the solute's site.", "On Ga1 the Mn would change the volume by +0.8 Å³, has a moment of 3.58 μB, and has 4 Ni at 2.50 Å and 4 Ga at 2.66 Å. On Dy1 it would change the volume by −6.8 Å³, has a moment of 4.27 μB, and has 6 Ni at 2.70 Å and 12 Ga at 3.29 Å. On Ni it would change the volume by +6.2 Å³, has a moment of 3.24 μB, and has 6 Ga at 2.51 Å, 2 Ni at 2.77 Å and 1 Dy at 2.89 Å. On Dy2 it would change the volume by −6.2 Å³, has a moment of 4.42 μB, and has 6 Ni at 3.02 Å and 12 Ga at 3.14 to 3.29 Å."]}, "run_times": {"this_property": ["Choice of a supercell: 2 s on 16 vCPUs (AMD EPYC).", "Our DFT code, r²SCAN single point, 13 runs: from 30 s (54 atoms, 3×3×3 k-mesh, spin-polarised) to 14 min (54 atoms, 176 k-points, spin-polarised) on 16 vCPUs (Intel Xeon), summing to 53 min.", "Our DFT code, r²SCAN relaxation in a fixed cell, 20 runs (54 atoms, 3×3×3 k-mesh): from 39 s (4 steps) to 8.9 min (spin-polarised, 5 steps) on 16 vCPUs (Intel Xeon), summing to 56 min.", "Together these used 29 vCPU-hours.", "Its runs, timed or not, include those on the perfect crystal, but not any shared ones behind its elements' energies and its competing phases."]}}